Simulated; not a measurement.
{"formula": "Ru3GaGe2", "space_group": "P4/mmm", "property": "Bader charges", "method": {"name": "r²SCAN, with Bader's analysis of the density", "program": "our DFT code", "known_error": "In our tests on over 100 crystals, our DFT code's and VASP's mean charges of an element differed by 0.01 e in the median, and by about 0.3 e at most, in perchlorates, where our DFT code's match a calculation with all the electrons."}, "notes": ["Sites are numbered by element in the order of the structure's list, and are given only where an element's atoms differ by 0.05 e or more.", "A Bader charge is not an oxidation state: in a salt it's usually smaller, and in an alloy it also counts how the atoms share the space.", "Our own script averages the atoms' charges, and gives any maximum of the density on a bond between two like atoms of a non-metal or metalloid to those atoms.", "Electrons between the atoms, as in an electride, count as an atom's unless the density has a maximum there."], "values": {"mean_charges_e": {"Ru": -0.46, "Ga": 0.57, "Ge": 0.41}, "charges_of_unlike_sites_e": {"Ru1": -0.35, "Ru2": -0.51}, "mean_basin_volumes_Å3": {"Ru": 15.5, "Ga": 11.0, "Ge": 11.9}}, "structure": {"cell": {"a": 3.003, "c": 9.012}, "sites": [["Ru", "1a", 0, 0, 0], ["Ru", "2g", 0, 0, 0.3287], ["Ga", "1d", 0.5, 0.5, 0.5], ["Ge", "2h", 0.5, 0.5, 0.1704]], "relaxed_in": "r²SCAN", "starting_structure": "a calculated one from the Alexandria database"}, "ground_state": {"method": "r²SCAN", "program": "our DFT code", "energy_above_hull_meV_per_atom": 8, "magnetic_order": "none"}, "run_times": {"this_property": ["Our DFT code, r²SCAN single point with Bader charges (6 atoms, 1,024 k-points): 15 s on 4 vCPUs (AMD EPYC)."]}}